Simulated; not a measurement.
{"kind": "the pinning of a ferroelectric domain wall by a point defect", "material": "AlN", "phase": "wurtzite (P6₃mc), whose non-polar parent has flat hexagonal layers. That phase is assumed, and needn't be the stable one, nor switch in practice", "condition": "on its own relaxed lattice", "wall": "180° wall on (11-20), the armchair inversion boundary", "defect": "Nd in place of Al, neutral", "site": "at (0.333, 0.667, 0) of the non-polar parent's cell", "method": "Plane-wave PAW DFT at 0 K, with no applied field and no zero-point energy, in our DFT code, whose builds are named with the runs below. The main method is r²SCAN+rVV10, on whose forces the structures were relaxed. The periodic cell has 240 sites and two walls, and is 23 Å long. Its vectors are held at the clean cell's, midway through a step. The defect repeats every 9.9 Å along the wall, one to 107 Å², and every energy is for that area. One wall was put at 6 places, 1.6 Å apart. At each, the defect began on its own site, wherever the switching had carried that, and its diffusion wasn't searched. Deep in a domain the defect lies 7.0 Å or more from either wall. Each time DFT relaxed it, the learned potential PET-MAD then relaxed 11 shaken copies, and DFT tried the lowest other forms that it found, and those from the wall's other places, if any. A wall's stated distance leaves out any slide or lean of under a fifth of a step. At its lowest place, the host's moves and any empty site count from a clean cell whose wall lies only about there, which can shift them by 0.1 Å or more. A climbing elastic band joins each place to the next. It began on the clean wall's path, and on another too where PET-MAD found a lower one from other orders of the moving rows. The wall was held flat, so that all the rows of atoms in one plane reverse together, and PET-MAD proposed the band's steps. A wall that moves row by row meets lower barriers. The values in r²SCAN, PBEsol, LDA and HSE06 are single points on the main method's structures, stretched to each one's own lattice, which tend to agree better than separate relaxations would. Our DFT code's energies are on a shifted 2×2×1 k-mesh, at a cutoff of 540 eV (510 in HSE06). Its search for lower electronic states was on for each of those points, which were closed shells, without spin. Nd's 4f shell is held in the core, as in a 3+ ion.", "numerical_checks": "For 55 cases in AlN, GaN and ZnO, a cell of 1.5 or 2 times the area, with longer columns, changed 54 bindings by 0.012 eV on average (7% of their mean size, and 0.15 eV at most, though some under 0.04 eV rose by half or more), and one by 0.22 eV, or 46% (GaN's N vacancy with a charge of +3, which took another form in the wider cell). But the barrier through the defect, less the clean wall's, fell in 46 of the 47 that have one, on average by about 100% of its mean size, and in nine enough to change its sign. For three defects in PbTiO₃, at 2.25 times the area, those two changes were 27% and 87%. For six at HfO₂'s Pbca wall, at twice the area, they were 7% and 104%, and for a charged vacancy the second changed sign. At another of HfO₂'s (010) walls three bindings fell by 8 to 38%, most for a charged vacancy that had held the wall partway through a step. So barriers, and such bindings, hold only for the cell that is named. Other walls of fluorites, and the niobates, hadn't been compared so. In 16 cases VASP's bindings on the same structures differed by 4% on average. Three times as many shaken copies changed none of 15 defects in AlN, HfO₂ and PbTiO₃ by over 1 meV, but shakes can miss a lower form altogether. Only fluorites can have had such starts, and the method says if they did. ", "series": ["The 180° wall on (11-20), the armchair inversion boundary, in AlN, on its own relaxed lattice, with a defect at (0.333, 0.667, 0) of the non-polar parent's cell, in a supercell of 240 sites, changing the defect"], "lab_check": "No measured barrier or binding energy was found, nor any directly measured wall energy, so those are unchecked. The main method met five of six marks on walls' structure and gap, which were set beforehand. At GaN's (10-10) wall one domain's Ga layers lie 7.5 pm along c from the other's N layers, against a measured 8 ± 1 (7% less), and the wall expands by 4.7 pm, against 0 ± 4, which is the miss (1.7% of the planes' spacing; Labat et al., doi:10.1021/acsnano.5b03857). That plane is lower than (11-20), as is seen. The gap there is unchanged within 0.4%, where luminescence suggests a fall of 0.55% (arXiv:1607.04036). That met its mark only barely, so small changes of a gap shouldn't be trusted. In GaN with 31% Sc, the steps between facing columns are 2% larger for the metals, and 15% smaller for N, than those imaged in a film that its authors modelled at that share (arXiv:2312.08645).", "frame": "The wall lies in the xy plane, with the domain A above it and B below, and a step moves it upwards, so that B grows. From the non-polar parent, A's cations are shifted against its anions towards +x, and B's towards −x, and at a 90° wall both towards +z as well. A row is a line of atoms along x.", "meanings": "The binding energy is how far the lowest of the wall's places lies below the defect deep in the domain that it prefers. It's about zero or negative for a defect that repels the wall. The highest climb is the largest rise from any place to a later one as the wall passes, where steps beyond those calculated are taken to have the clean barrier.", "binding_energy_eV": {"r²SCAN+rVV10": 0.044, "r²SCAN": 0.045, "PBEsol": 0.035, "LDA": 0.037, "HSE06": 0.042}, "energy_deep_in_B_less_that_deep_in_A_eV": {"r²SCAN+rVV10": 0.0, "r²SCAN": 0.0, "PBEsol": 0.0, "LDA": 0.0, "HSE06": 0.0}, "clean_wall's_barrier_eV": {"r²SCAN+rVV10": 2.042, "r²SCAN": 2.048, "PBEsol": 1.873, "LDA": 1.946, "HSE06": 2.017}, "barrier_of_the_step_through_the_defect_upwards_and_downwards_eV": {"r²SCAN+rVV10": [1.862, 1.862], "r²SCAN": [1.875, 1.875], "PBEsol": [1.695, 1.695], "LDA": [1.761, 1.761], "HSE06": [1.842, 1.842]}, "highest_climb_to_pass_the_defect_upwards_and_downwards_eV": {"r²SCAN+rVV10": [2.239, 2.239], "r²SCAN": [2.247, 2.247], "PBEsol": [2.026, 2.026], "LDA": [2.104, 2.103], "HSE06": [2.198, 2.198]}, "agreement": "The methods agree on the sign of the defect's binding energy to the wall, and span 22% of the largest value. The methods agree on the sign of the barrier of the step through the defect, as the mean of its two directions, less the clean wall's, and span 6% of the largest value. The methods agree on the sign of the highest climb to pass the defect, in the harder direction, less the clean wall's barrier, and span 23% of the largest value.", "as_the_wall_passes": {"states": ["defect deep in A", "wall 3.9 Å below the defect", "top of band 1", "wall 2.3 Å below the defect", "top of band 2", "wall 0.8 Å below the defect", "top of band 3", "wall 0.8 Å above the defect", "top of band 4", "wall 2.3 Å above the defect", "top of band 5", "wall 3.9 Å above the defect", "defect deep in B"], "energies_eV": {"r²SCAN+rVV10": [0.0, -0.044, 2.057, 0.074, 2.195, 0.116, 1.978, 0.116, 2.195, 0.074, 2.057, -0.044, 0.0], "r²SCAN": [0.0, -0.045, 2.058, 0.072, 2.202, 0.125, 2.0, 0.125, 2.202, 0.072, 2.058, -0.045, 0.0], "PBEsol": [0.0, -0.035, 1.895, 0.063, 1.991, 0.058, 1.753, 0.058, 1.991, 0.063, 1.896, -0.035, 0.0], "LDA": [0.0, -0.037, 1.969, 0.066, 2.067, 0.066, 1.827, 0.066, 2.067, 0.067, 1.969, -0.036, 0.0], "HSE06": [0.0, -0.042, 2.027, 0.066, 2.156, 0.086, 1.928, 0.086, 2.157, 0.066, 2.027, -0.042, 0.0]}}, "in_r²SCAN+rVV10": {"clean_wall_energy_mJ_per_m2": 299, "single_domain": {"lattice_Å": {"a": 3.104, "c": 4.973}, "change_of_polarisation_as_the_wall_passes_by_Berry_phases_µC_per_cm2": 269.7}, "deep_in_A": {"Nd in place of Al": {"distances_to_the_nearest_counter_ions_Å": [2.23, 2.23, 2.23, 2.28, 2.97], "Bader_charge": 1.84}, "furthest_move_of_a_host_atom": "N, by 0.36 Å"}, "deep_in_B": {"Nd in place of Al": {"distances_to_the_nearest_counter_ions_Å": [2.23, 2.23, 2.23, 2.28, 2.97], "Bader_charge": 1.84}, "furthest_move_of_a_host_atom": "N, by 0.36 Å"}, "at_the_lowest_of_the_wall's_places": {"Nd in place of Al": {"distances_to_the_nearest_counter_ions_Å": [2.23, 2.23, 2.24, 2.28, 2.97], "Bader_charge": 1.84}, "furthest_move_of_a_host_atom": "N, by 0.38 Å"}}, "from_the_last_filled_level_to_the_first_empty_one_on_the_k-mesh_deep_in_A_deep_in_B_and_at_the_lowest_place_eV": {"r²SCAN+rVV10": [5.26, 5.26, 5.25], "HSE06": [6.05, 6.05, 6.04], "with_the_walls_and_no_defect": {"r²SCAN+rVV10": 5.43, "HSE06": 6.19}}, "structure_in_r²SCAN+rVV10": {"about": "The atoms within 3.9 Å of the defect at the lowest of the wall's places, in Å from it.", "atoms": ["Nd 0.000 0.000 0.000", "N -0.680 -1.038 1.855", "N -0.677 2.128 0.012", "N -0.693 -1.048 -1.854", "N 2.282 0.011 0.010", "N -2.967 0.010 0.009", "Al -2.526 -0.922 -1.626", "Al -2.525 -0.920 1.639", "Al -2.524 1.886 0.014", "Al 0.000 0.011 -3.174", "Al 0.022 -2.729 -1.627", "Al 0.019 -2.731 1.640", "Al 2.623 -0.901 -1.583", "Al 0.023 2.788 -1.566", "Al 2.622 -0.898 1.597", "Al 2.622 1.839 0.014", "Al 0.021 2.787 1.587", "Al 0.022 -0.011 3.213", "N -0.549 -3.533 0.009", "N -0.539 1.797 -3.071", "N 1.924 -2.662 -1.551", "N 1.931 0.006 -3.077", "N -0.547 1.802 3.116", "N 1.929 -2.665 1.575", "N 1.924 2.703 -1.529", "N 1.931 2.701 1.556", "N 1.931 0.004 3.118"]}, "run_times": ["r²SCAN+rVV10 relaxation of the unit cell in our DFT code, with starts or steps proposed by the learned potential PET-MAD, and its Berry phases (4 atoms): 26 s on 8 vCPUs (AMD EPYC).", "r²SCAN+rVV10 relaxations and elastic bands of a clean wall in our DFT code, with starts or steps proposed by the learned potential PET-MAD (60 atoms): 322 s on 8 vCPUs (AMD EPYC).", "r²SCAN+rVV10 single points in our DFT code, with a search for lower electronic states (60 atoms): 61 s on 8 vCPUs (AMD EPYC).", "r²SCAN+rVV10 relaxations and elastic bands of the clean wall in the defect's cell, in our DFT code, with starts or steps proposed by the learned potential PET-MAD (240 atoms): 3,493 s on 16 vCPUs (AMD EPYC).", "r²SCAN+rVV10 relaxations of the defect with the wall at one place, in our DFT code, with starts or steps proposed by the learned potential PET-MAD, 8 runs (240 atoms): 193 to 541 s each on 16 vCPUs (Intel Xeon).", "r²SCAN+rVV10 relaxations in our DFT code, where the defect's forms at the wall's places differed, from each other's (240 atoms): 493 s on 16 vCPUs (Intel Xeon).", "r²SCAN+rVV10 elastic bands of one step of the wall, in our DFT code, with starts or steps proposed by the learned potential PET-MAD, 5 runs (240 atoms): 1,176 to 4,110 s each on 16 vCPUs (AMD EPYC, Intel Xeon).", "r²SCAN+rVV10 single points in our DFT code, with a search for lower electronic states, 2 runs (240 atoms): 378 to 1,349 s each on 16 vCPUs (AMD EPYC, Intel Xeon).", "r²SCAN relaxation of the unit cell in our DFT code, with starts or steps proposed by the learned potential PET-MAD, and its Berry phases (4 atoms): 22 s on 8 vCPUs (AMD EPYC).", "r²SCAN single points in our DFT code, with a search for lower electronic states, 2 runs (240 atoms): 807 to 2,536 s each on 16 vCPUs (Intel Xeon).", "PBEsol relaxation of the unit cell in our DFT code, with starts or steps proposed by the learned potential PET-MAD, and its Berry phases (4 atoms): 20 s on 8 vCPUs (AMD EPYC).", "PBEsol single points in our DFT code, with a search for lower electronic states, 2 runs (240 atoms): 165 to 870 s each on 16 vCPUs (AMD EPYC, Intel Xeon).", "LDA relaxation of the unit cell in our DFT code, with starts or steps proposed by the learned potential PET-MAD, and its Berry phases (4 atoms): 17 s on 8 vCPUs (AMD EPYC).", "LDA single points in our DFT code, with a search for lower electronic states, 2 runs (240 atoms): 189 to 638 s each on 16 vCPUs (AMD EPYC).", "HSE06 relaxation of the unit cell in our DFT code, with starts or steps proposed by the learned potential PET-MAD (4 atoms): 19 s on 8 vCPUs (AMD EPYC).", "HSE06 single points in our DFT code, with a search for lower electronic states (240 atoms): 85 s on one H200.", "HSE06 single points in our DFT code, with a search for lower electronic states (240 atoms): 11,391 s on 16 vCPUs (AMD EPYC)."]}